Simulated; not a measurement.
{"material": "Fm-3m CoSi₂(111) on Pm-3m MgAu(110)", "family": "joints between two conductors", "design": {"substrate": "MgAu", "film": "CoSi2", "fit": 1}, "method": "One abrupt interface between two stoichiometric slabs in vacuum, at 0 K, with the film strained to the substrate. Indices are on the axes of each space group's standard setting. Each crystal was relaxed beforehand in r²SCAN+rVV10 in VASP. The learned potential PET-MAD ranked its faces and endings, and with D3 chose the arrangement, and but for magnetic metals and some other magnets set the film's thinning and inner displacements and each slab's far face, which DFT holds as they are. r²SCAN+rVV10 in our DFT code (PAW, 480 eV, dipole correction) relaxed up to 6 Å on each side of the interface, and the same atoms of each slab alone, for up to three pairs of endings. The values are those of the pair with the highest work of separation less the cost of its two cuts, which is the potential's less what the bare slabs gain in DFT.", "check_against_measurements": {"summary": "The works were compared with published values for 30 pairs. The 6 pairs of solid elements, whose values rest on estimated surface energies, were 0.27 J/m² off (root mean square), but the 24 of a metal on a carbide, nitride or boride, mostly measured as liquid drops and then raised by 28% (the median by which the solid metals' calculated surface energies exceed their liquids' measured surface tensions), were 1.3 J/m² too high on average, and their differences hardly beat predicting none (1.15 against 1.26 J/m²). The work functions of 41 faces, nearly all of elements, were 0.31 eV off, and 0.11 eV too low on average. Works between other compounds, and the distance, are unchecked. About a fifth of the library was added after this comparison: most of its magnets, ordered alloys and semimetals, every crystal of over 24 atoms, and those with Pr, Nd or a noble gas.", "properties": {"work of separation": {"bar": "missed, with an error in a change of 1.18 J/m², against a bar of 0.45 and 1.44 for predicting no change", "least_change_taken_as_resolved": "1.45 J/m²"}, "contact potential": {"bar": "missed, with an error in a change of 0.41 eV, against a bar of 0.30 and 0.82 for predicting no change", "least_change_taken_as_resolved": "0.45 eV"}}}, "warnings": ["Nothing tests how far the two crystals would react in time, or whether this interface could be grown. Other faces, endings or oxygen contents can give very different values."], "substrate": {"formula": "MgAu", "space_group": "Pm-3m", "lattice_lengths_A": [3.253, 3.253, 3.253], "face": "(110)", "cells_in_the_ending": 1, "outer_planes_before_relaxing": "MgAu, MgAu at 2.3 Å", "on_the_relaxed_bare_face": "each element's outermost atom lies at a depth of 0.0 Å for Mg and 0.2 Å for Au", "bare_work_function_eV": 4.19}, "film": {"formula": "CoSi2", "space_group": "Fm-3m", "lattice_lengths_A": [5.308, 5.308, 5.308], "face": "(111)", "cells_in_the_ending": 1, "outer_planes_before_relaxing": "Si, Co at 0.8 Å, Si at 1.5 Å", "on_the_relaxed_bare_face": "each element's outermost atom lies at a depth of 0.0 Å for Si and 0.7 Å for Co", "note": "The lattice lengths are the unstrained crystal's, and the bare levels the strained film's.", "bare_work_function_eV": 5.23}, "fit": "5 cells of CoSi₂(111) on 4 of MgAu(110), with [1-21] along [001], in 59.9 Å² and 100 atoms; the film is strained by +0.1% and −1.9% in the plane and +0.9% along its normal", "values": {"work_of_separation_J_per_m2": 2.24, "shortest_distance_across_A": 2.42, "contact_potential_eV": 1.05}, "standard_errors": {}, "definitions": {"work_of_separation_J_per_m2": "The energy to part the interface into two relaxed slabs, with the film still strained.", "shortest_distance_across_A": "The shortest distance between an atom of the substrate and one of the film.", "contact_potential_eV": "The film's work function less the substrate's, on the bare faces that join."}, "search": ["the learned potential PET-MAD, with D3's dispersion, relaxed 32 placings, and has a work of separation of 2.39 J/m² for this one", "MgAu ends, before relaxing and in one cell of its face, in MgAu, MgAu at 2.3 Å", "CoSi₂ ends, before relaxing and in one cell of its face, in Si, Co at 0.8 Å, Si at 1.5 Å"], "other_endings": [], "bonding": "shortest distance across 2.42 Å (Si–Au, the film's atom first); contacts within 1.17 times their covalent radii and 0.7 Å of both atoms' shortest: Si–Au 8.4 per nm² at 2.42–2.77 Å, Si–Mg 10.0 per nm² at 2.69–2.84 Å, Co–Mg 6.7 per nm² at 2.80–2.92 Å, Co–Au 5.0 per nm² at 2.82–3.05 Å", "structure": {"cell_A": [[-6.507, 0.0, 0.0], [-3.253, -9.202, 0.0], [0.0, 0.0, 35.84]], "symbols": "Mg Au Mg Au Mg Au Mg Au Mg Au Mg Au Mg Au Mg Au Mg Au Mg Au Mg Au Mg Au Mg Au Mg Au Mg Au Mg Au Mg Au Mg Au Mg Au Mg Au Si Co Si Si Co Si Si Co Si Si Co Si Si Co Si Si Co Si Si Co Si Si Co Si Si Co Si Si Co Si Si Co Si Si Co Si Si Co Si Si Co Si Si Co Si Si Co Si Si Co Si Si Co Si Si Co Si Si Co Si", "substrate_atoms": 40, "positions_from_the_learned_potential_A": [[-6.51, -4.6, 7.01], [-4.88, -2.3, 7.17], [-6.51, -2.3, 9.37], [-4.88, -4.6, 9.37], [-6.51, -4.6, 11.66], [-4.88, -2.3, 11.66], [-6.58, -2.29, 13.87], [-4.89, -4.56, 13.95], [-6.45, -4.61, 16.35], [-4.94, -2.29, 15.94], [-3.25, -4.6, 7.01], [-1.63, -2.3, 7.17], [-3.26, -2.3, 9.37], [-1.63, -4.6, 9.37], [-3.25, -4.6, 11.66], [-1.63, -2.3, 11.66], [-3.16, -2.29, 13.94], [-8.12, -4.62, 14.08], [-3.36, -4.54, 16.28], [-1.5, -2.28, 16.33], [-3.25, -0.0, 7.01], [-4.88, -6.9, 7.17], [-6.51, -6.9, 9.37], [-1.63, -0.0, 9.37], [-3.25, 0.0, 11.66], [-4.88, -6.9, 11.66], [-6.48, -6.9, 13.93], [-4.86, -9.17, 14.1], [-3.37, -0.03, 16.29], [-4.81, -7.0, 16.16], [-0.0, -0.0, 7.01], [-8.13, -6.9, 7.17], [-3.26, -6.9, 9.37], [-4.88, -0.0, 9.37], [0.0, 0.0, 11.66], [-8.13, -6.9, 11.66], [-3.23, -6.89, 13.92], [-4.89, -0.03, 13.95], [-9.69, -9.17, 16.37], [-8.08, -6.78, 16.14], [-2.73, -5.94, 28.83], [-7.09, -5.95, 28.2], [-8.18, -7.79, 27.4], [-7.08, -5.94, 25.89], [-8.18, -7.78, 25.1], [-2.77, -5.94, 24.31], [-8.18, -7.78, 22.81], [-2.77, -5.96, 22.0], [-7.14, -5.94, 21.21], [-2.78, -5.97, 19.73], [-7.14, -5.9, 18.85], [-8.21, -7.8, 18.35], [-5.99, -7.79, 28.83], [-3.83, -7.79, 28.2], [-1.68, -0.43, 27.4], [-3.82, -7.78, 25.89], [-1.67, -0.42, 25.1], [-6.03, -7.78, 24.31], [-1.69, -0.41, 22.81], [-6.03, -7.76, 22.0], [-3.88, -7.79, 21.21], [-6.04, -7.75, 19.73], [-3.89, -7.82, 18.85], [-1.76, -0.48, 18.38], [-2.73, -2.26, 28.83], [-7.09, -2.27, 28.2], [-1.68, -4.11, 27.4], [-7.08, -2.26, 25.89], [-1.67, -4.1, 25.1], [-2.77, -2.26, 24.31], [-1.68, -4.11, 22.81], [-2.78, -2.26, 22.04], [-7.13, -2.26, 21.26], [-2.79, -2.26, 19.79], [-7.11, -2.26, 18.97], [-1.76, -4.04, 18.37], [-5.99, -0.42, 28.83], [-3.83, -0.43, 28.2], [-4.93, -2.27, 27.4], [-3.82, -0.42, 25.89], [-4.93, -2.26, 25.1], [-6.03, -0.42, 24.31], [-4.94, -2.26, 22.81], [-6.05, -0.41, 22.02], [-3.88, -0.42, 21.28], [-6.04, -0.42, 19.76], [-3.88, -0.41, 18.99], [-4.94, -2.26, 18.37], [-5.99, -4.1, 28.83], [-3.83, -4.11, 28.2], [-4.93, -5.95, 27.4], [-3.82, -4.1, 25.89], [-4.93, -5.94, 25.1], [-6.03, -4.1, 24.31], [-4.92, -5.94, 22.81], [-6.04, -4.11, 22.01], [-3.88, -4.11, 21.28], [-6.04, -4.1, 19.76], [-3.88, -4.11, 18.98], [-4.96, -5.92, 18.35]], "relaxed_positions_A": [[-6.51, -4.6, 7.01], [-4.88, -2.3, 7.17], [-6.51, -2.3, 9.37], [-4.88, -4.6, 9.37], [-6.51, -4.6, 11.66], [-4.88, -2.3, 11.66], [-6.59, -2.3, 13.89], [-4.9, -4.58, 13.99], [-6.46, -4.62, 16.39], [-4.96, -2.28, 16.0], [-3.25, -4.6, 7.01], [-1.63, -2.3, 7.17], [-3.26, -2.3, 9.37], [-1.63, -4.6, 9.37], [-3.25, -4.6, 11.66], [-1.63, -2.3, 11.66], [-3.17, -2.29, 13.95], [-8.1, -4.62, 14.1], [-3.35, -4.54, 16.32], [-1.5, -2.3, 16.36], [-3.25, 0.0, 7.01], [-4.88, -6.9, 7.17], [-6.51, -6.9, 9.37], [-1.63, -0.0, 9.37], [-3.25, 0.0, 11.66], [-4.88, -6.9, 11.66], [-6.49, -6.92, 13.92], [-4.84, -9.15, 14.11], [-3.35, -0.02, 16.32], [-4.81, -6.96, 16.16], [-0.0, 0.0, 7.01], [-8.13, -6.9, 7.17], [-3.26, -6.9, 9.37], [-4.88, -0.0, 9.37], [0.0, 0.0, 11.66], [-8.13, -6.9, 11.66], [-3.23, -6.88, 13.92], [-4.9, -0.04, 13.99], [-9.71, -9.16, 16.41], [-8.09, -6.81, 16.15], [-2.74, -5.93, 28.89], [-7.09, -5.94, 28.26], [-8.19, -7.77, 27.46], [-7.09, -5.93, 25.96], [-8.19, -7.77, 25.17], [-2.78, -5.93, 24.38], [-8.18, -7.78, 22.87], [-2.78, -5.96, 22.05], [-7.13, -5.93, 21.28], [-2.77, -5.97, 19.78], [-7.13, -5.9, 18.9], [-8.2, -7.79, 18.39], [-6.0, -7.77, 28.89], [-3.84, -7.78, 28.26], [-1.68, -0.41, 27.46], [-3.83, -7.77, 25.96], [-1.68, -0.41, 25.17], [-6.04, -7.77, 24.38], [-1.69, -0.41, 22.87], [-6.03, -7.76, 22.05], [-3.88, -7.79, 21.28], [-6.03, -7.75, 19.78], [-3.87, -7.83, 18.91], [-1.75, -0.48, 18.43], [-2.74, -2.25, 28.89], [-7.09, -2.26, 28.26], [-1.68, -4.09, 27.46], [-7.09, -2.25, 25.96], [-1.68, -4.09, 25.17], [-2.78, -2.25, 24.38], [-1.69, -4.11, 22.87], [-2.78, -2.26, 22.1], [-7.13, -2.26, 21.33], [-2.79, -2.26, 19.84], [-7.11, -2.26, 19.03], [-1.75, -4.04, 18.43], [-6.0, -0.41, 28.89], [-3.84, -0.41, 28.26], [-4.94, -2.25, 27.46], [-3.83, -0.41, 25.96], [-4.93, -2.25, 25.17], [-6.04, -0.41, 24.38], [-4.95, -2.26, 22.87], [-6.04, -0.41, 22.08], [-3.88, -0.41, 21.34], [-6.02, -0.42, 19.82], [-3.87, -0.41, 19.04], [-4.94, -2.26, 18.42], [-6.0, -4.09, 28.89], [-3.84, -4.1, 28.26], [-4.94, -5.93, 27.46], [-3.83, -4.09, 25.96], [-4.93, -5.93, 25.17], [-6.04, -4.09, 24.38], [-4.93, -5.94, 22.87], [-6.04, -4.11, 22.07], [-3.88, -4.1, 21.34], [-6.02, -4.1, 19.81], [-3.87, -4.12, 19.04], [-4.95, -5.93, 18.39]], "largest_force_eV_per_A": 0.013}, "run_times": ["structure search with the learned potential PET-MAD and D3 (100 atoms): 159 s on 16 vCPUs (AMD EPYC).", "r²SCAN+rVV10 relaxation of a slab in our DFT code, 3 runs (40 to 100 atoms): 48 to 300 s each on 16 vCPUs (AMD EPYC, Intel Xeon).", "r²SCAN+rVV10 single point of a slab in our DFT code, 3 runs (40 to 100 atoms): 36 to 291 s each on 16 vCPUs (AMD EPYC, Intel Xeon)."]}